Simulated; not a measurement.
{"formula": "RaAc2ZnS5", "space_group": "I4/mcm", "property": "orbital make-up of the electronic states", "method": {"name": "r²SCAN+rVV10, with Löwdin's projections of the states", "program": "our DFT code", "known_error": "In our tests on 61 crystals, our DFT code and VASP agreed within 0.05 eV on a centre and 1 point on a share nine times in ten, but another choice of orbitals often changes a share by 10 to 60% of itself, and typically moves a centre by 0.1 eV, or by 0.3 for an early metal's d and 0.7 for a metal's p."}, "notes": ["Our DFT code projects the states on free atoms' orbitals, made orthogonal by Löwdin's method, and our own script averages over energy, so counts and shares are approximate.", "A shell's centre is the mean energy of the middle 80% of its filled states, over all its element's atoms, and its marks are the means around their 10% and 90% points. Its count includes its share of the bonds, so a formally empty shell has one too.", "In our tests against measurement (in arXiv:1505.05245 and arXiv:2007.11150), r²SCAN put the d states of Zn and Cd 1.6 to 3.2 eV too high.", "The shares of the highest filled and the lowest empty state are means over any states that are degenerate with them. Those within 0.3 eV can differ, since a flatter band nearby can outweigh that state.", "The rest of the states lies in shells that aren't named, such as most elements' outer s, or in no orbital, as between the atoms. Most metals' empty p shells aren't projected on, so their neighbours' counts and shares take in part of that weight.", "The empty d shell of Ra is projected on for the shares, and not for the counts.", "The d shells of Ra and Ac are wide enough to take in part of the neighbours' states, so their weight in the filled states can be too high.", "The f shell of Ac is empty in the free atom, so its count is mixed in from other states, and its weight in the filled states depends much on the projection.", "r²SCAN puts the empty f levels of Ac too low, so their share of the lowest empty states can be too high.", "The values leave out spin–orbit coupling.", "The remaining notes are on the crystal's structure and ground state.", "Nearly all the compounds of Ra from which the hull is built are copies of like elements' compounds, so a missing competing phase is likelier than usual.", "The gap in r²SCAN+rVV10 is typically 20 to 30% too narrow, by our tests.", "With spin–orbit coupling a gap in r²SCAN+rVV10 is usually too narrow, so it needn't be nearer the real one than the gap without."], "values": {"filled_shells": {"Zn 3d": {"electrons_per_atom": 10.0, "centre_eV": -6.22, "lower_mark_eV": -6.3, "upper_mark_eV": -5.6}, "Ac 6d": {"electrons_per_atom": 1.8, "centre_eV": null, "lower_mark_eV": null, "upper_mark_eV": -1.1}, "Ac 5f": {"electrons_per_atom": 0.5, "centre_eV": -2.88, "lower_mark_eV": -11.3, "upper_mark_eV": -0.6}, "S 3p": {"electrons_per_atom": 4.9, "centre_eV": -1.8, "lower_mark_eV": -3.9, "upper_mark_eV": -0.6}}, "shares_within_0.3_eV_of_the_valence_band_top_percent": {"S 3p": 90, "Ac 5f": 3, "Zn 3d": 2, "Ac 6d": 1, "Ra 6d": 1, "the rest": 3}, "shares_within_0.3_eV_of_the_conduction_band_bottom_percent": {"Ac 6d": 76, "Ac 5f": 6, "Ra 6d": 4, "S 3p": 4, "the rest": 11}, "shares_of_the_highest_filled_state_percent": {"S 3p": 92, "Ac 5f": 3, "Zn 3d": 2, "the rest": 3}, "shares_of_the_lowest_empty_state_percent": {"Ac 6d": 77, "Ac 5f": 5, "Ra 6d": 5, "S 3p": 1, "the rest": 12}}, "structure": {"cell": {"a": 8.23, "c": 13.79}, "sites": [["Ra", "4a", 0, 0, 0.25], ["Zn", "4b", 0, 0.5, 0.25], ["Ac", "8h", 0.1632, 0.6632, 0], ["S", "4c", 0, 0, 0], ["S", "16l", 0.1476, 0.6476, 0.3612]], "relaxed_in": "r²SCAN+rVV10", "starting_structure": "a guess, made by putting other elements into another crystal's structure, with its cell estimated from like compounds, by learned potentials and a fit to DFT's volumes"}, "ground_state": {"method": "r²SCAN+rVV10", "program": "our DFT code", "energy_above_hull_meV_per_atom": 0, "magnetic_order": "none"}, "notes_on_the_results": {"notes": ["Part of Ac 6d lies far down, among the s bands, which pull its lower mark down to −12.2 eV, and can pull its centre too, which comes out at −4.11 eV, so neither is given as a value.", "Energies are from the valence-band top, and states are counted down to −12 eV, or −17 for Zn 3d, Ac 6d and S 3p. A shell may have gaps between its marks, so its centre is a mean and needn't be a level. Weight in a distant band can pull a mark far out, and the centre too."]}, "run_times": {"this_property": ["Our DFT code, r²SCAN+rVV10 single point with density of states, 2 runs (18 atoms, 4×4×4 k-mesh, 8×8×8 k-mesh for the density of states): 61 to 97 s each on 16 vCPUs (Intel Xeon).", "Of these, the runs added for the analysis of the shells (methods run: r²SCAN+rVV10) used 16 vCPU-minutes.", "Of these, the runs added for the analysis of the band edges (methods run: r²SCAN+rVV10) used 26 vCPU-minutes.", "A calculation may also rest on runs that weren't added for it."]}}